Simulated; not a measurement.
{"formula": "CaNiAl9", "space_group": "P6_3/mmc", "property": "Raman spectrum", "method": {"name": "harmonic modes at Γ, from force constants by perturbation theory in r²SCAN", "program": "The DFT code, with our own scripts for the modes and their symmetries", "known_error": "In our tests on 8 metals, half of 23 measured Raman lines were met within 2.1%, but three were 13 to 15% off."}, "notes": ["The lines' areas aren't calculated.", "The k-points can move a metal's low modes far: in our tests a denser mesh raised one by half in one metal, and made a large imaginary one real in another."], "caution": "Some of these results are doubtful; see the notes after them.", "structure": {"cell": {"a": 7.516, "c": 7.907}, "sites": [["Ca", "2b", 0, 0, 0.25], ["Ni", "2c", "1/3", "2/3", 0.25], ["Al", "6h", 0.5229, 0.0458, 0.25], ["Al", "12k", 0.2088, 0.4176, 0.0163]], "relaxed_in": "r²SCAN", "starting_structure": "a calculated one from the Materials Project"}, "values": {"lines_allowed_by_symmetry": 14, "strongest_line_cm-1": null, "strongest_line_percent_of_area": null, "strongest_line_efficiency_1e-9_per_cm_per_sr": null, "total_efficiency_1e-9_per_cm_per_sr": null, "lines": [{"frequency_cm-1": 70, "symmetry": "E2g", "kinetic_energy_and_motion": "Ca 57%, Al 42%"}, {"frequency_cm-1": 137, "symmetry": "E2g", "kinetic_energy_and_motion": "Al 57%, Ca 38%"}, {"frequency_cm-1": 162, "symmetry": "E2g", "kinetic_energy_and_motion": "Ni 57%, Al 42%"}, {"frequency_cm-1": 163, "symmetry": "A1g", "kinetic_energy_and_motion": "Al 100%"}, {"frequency_cm-1": 195, "symmetry": "E1g", "kinetic_energy_and_motion": "Al 100%"}, {"frequency_cm-1": 227, "symmetry": "E1g", "kinetic_energy_and_motion": "Al 100%"}, {"frequency_cm-1": 228, "symmetry": "E2g", "kinetic_energy_and_motion": "Al 99%"}, {"frequency_cm-1": 247, "symmetry": "E2g", "kinetic_energy_and_motion": "Al 79%, Ni 20%"}, {"frequency_cm-1": 255, "symmetry": "E1g", "kinetic_energy_and_motion": "Al 100%"}, {"frequency_cm-1": 312, "symmetry": "E2g", "kinetic_energy_and_motion": "Al 91%"}, {"frequency_cm-1": 317, "symmetry": "E2g", "kinetic_energy_and_motion": "Al 91%"}, {"frequency_cm-1": 319, "symmetry": "A1g", "kinetic_energy_and_motion": "Al 100%"}, {"frequency_cm-1": 357, "symmetry": "E1g", "kinetic_energy_and_motion": "Al 100%"}, {"frequency_cm-1": 363, "symmetry": "A1g", "kinetic_energy_and_motion": "Al 100%"}], "optical_modes_by_where_symmetry_allows_them": {"Raman": "3A1g + 4E1g + 7E2g", "infrared": "4A2u + 6E1u", "neither Raman nor infrared": "A1u + 2A2g + 5B1g + 2B1u + B2g + 3B2u + 4E2u"}}, "ground_state": {"method": "r²SCAN", "program": "dft", "energy_above_hull_meV_per_atom": 2, "magnetic_order": "none"}, "notes_on_the_results": {"notes": ["In r²SCAN the crystal has no gap, so any laser would be in resonance.", "A separate calculation of its harmonic spectrum, by frozen waves, found no imaginary mode at its own wavevectors."]}, "run_times": {"this_property": ["r²SCAN DFPT Γ-point phonons with their ground state (22 atoms, 7×7×7 k-mesh): 26 min on 16 vCPUs (AMD EPYC)."]}}